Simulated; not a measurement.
{"step": "Hf(NH2)CpCl* → Hf(NH2)(Cp)* + Cl*", "abbreviations": {"Cp": "cyclopentadienyl, C5H5"}, "face": "HfN(100)", "about": "Part of a network of reactions for the thermal atomic layer deposition of HfN on itself. The slab was cut from the crystal at rev-vdW-DF2's lattice (a = 4.529 Å), and is 6.9 Å thick, with its lowest 50% of atoms held and Hf and N outermost. In rev-vdW-DF2 it had the lowest surface energy of 6 endings with the film's own formula, of 6 low-index faces that aren't polar, each in its smallest cell. In rev-vdW-DF2's tests of this slab with Cl, CO and an adatom, a finer k-mesh than the energies' moved an energy of adsorption by up to 0.02 eV (1.1%), a wider cell (where the site was the same) by 0.01 eV (0.6%), and more held layers by 0.07 eV (3.0%), where the percentages are of those energies' mean size. Its low work function can bring the program's warning of density in the vacuum, but 7.5 Å more vacuum moved the energies of NH₃, NH₂ and Br by at most 0.001 eV (0.1% of their binding). Vibrations are taken on a rigid slab, so by the reduced mass the stretch of a bond to one of its N, other than H's, can be a quarter or more too low.", "method": "Plane-wave PAW DFT in our DFT code. rev-vdW-DF2 made the structures and vibrations, from starts that learned potentials proposed, and r²SCAN+rVV10, optB88-vdW and RPBE are single points on those structures. optB88-vdW is close kin to rev-vdW-DF2, so their agreement shows little, and RPBE has no dispersion, so it binds large fragments too weakly. A star marks what is adsorbed. Each fragment is alone in its cell on a clean face, where a film that grows is crowded and rough. Energies are electronic, with no zero-point energy unless they say so. The slab is Hf40N40, with its lowest 40 atoms held, in a cell of 1.03 nm² by 25 Å, with a dipole correction. Its k-mesh is 2×2 shifted for structures and 3×3 for energies, which are extrapolated from a Gaussian smearing of 0.2 eV. Each energy had a search for lower electronic states. rev-vdW-DF2's also tested for a magnet, and the other methods have spin only where it found one. Wavenumbers are with the slab held still, so by the reduced mass the stretch of a bond to one of its atoms is too low, by up to about half where that atom is much the lighter. Reactants and products are each at their lowest found, and apart, from runs that aren't among those timed here. Atoms count as bonded within 1.22 times the sum of their covalent radii plus 0.1 Å, and hollows of different stacking aren't told apart.", "search": "The learned potential PET-MAD began 18 scans and 40 guesses with the bonds half made, and refined the lowest, which it also tried at 24 other places. Another learned potential climbed from 32 copies of the lowest tops. DFT tried 1 of the lowest paths, and a lower one may exist. Moves between sites and conformers are taken to be faster than the step. One calculator jumped between all these structures, which is the likely cause of any warning on its trajectory's energy.", "known_errors": ["Against 15 barriers of small molecules on Ru, Rh, Ir and NiAl, derived from measurements (three are those of functionals that match molecular beams, one of them RPBE), the mean absolute error was 0.41 eV (46% of the mean size) in rev-vdW-DF2, 0.50 (55%) in r²SCAN+rVV10, 0.35 (39%) in optB88-vdW and 0.16 (18%) in RPBE. On average rev-vdW-DF2 put the 7 from the gas 0.56 eV (77%) too low, the 5 splittings on the surface 0.29 eV (31%) too low and the 3 recombinations 0.28 eV (22%) too high. In rev-vdW-DF2, 29 differences between them of over 0.2 eV (0.87 on average) were 58% off, and 86% had the right sign. So rev-vdW-DF2 missed our pass mark (0.2 eV and 25%, with differences under 50% off and 85% right in sign). RPBE met it. Trends between faces are barely tested. No measured case had a halogen, a precursor or a large ligand, or was on Mo or a silicide.", "In all 26 whole reactions that were checked against tabulated enthalpies (of metal halides, carbonyls and RuO₄), all four methods put the way from the gaseous precursor to the film too far uphill, by a mean 1.6 to 1.9 eV a molecule (47% to 57% of the mean size). Their spread doesn't show this error, and how it's shared among the steps is unknown.", "A random 162 steps were searched again on PET-MAD alone, about three times as hard and from another seed. In rev-vdW-DF2 its top was over 0.1 eV lower (about 14% of a typical barrier) in 24, and that much higher in 11. Only 10 of the lower ones were converged saddles that lead to the products, and those were at most 0.5 eV lower.", "As a test of the program alone, VASP made r²SCAN+rVV10 single points on the same structures for 1099 steps of smaller fragments without spin. Its barriers differed from our DFT code's by a mean 0.004 eV (0.6% of their mean size), and by at most 0.03."], "outcome": "The top is a saddle that was converged on DFT's forces, with a negative curvature along its mode. DFT relaxations from its two sides gave the structures before and after it. Those could stop at 0.05 eV/Å, so either may be a shelf and no true minimum.", "top_above_the_reactants_eV": {"rev-vdW-DF2": 0.47, "r²SCAN+rVV10": 0.42, "optB88-vdW": 0.43, "RPBE": 0.49, "range": "0.07 eV, 15% of their mean size (0.05 eV without RPBE)"}, "reaction_energy_eV": {"rev-vdW-DF2": 0.14, "r²SCAN+rVV10": 0.01, "optB88-vdW": 0.09, "RPBE": -0.06, "range": "0.20 eV, of values near zero (0.13 eV without RPBE)", "signs": "differ, but only by RPBE's"}, "rates": {"about": "By transition-state theory, at kT/h over the highest in free energy of the top and the two sides, with no tunnelling, diffusion or count of equivalent paths. Where two fragments meet, a constant is per site, and is to be multiplied by both coverages. The adsorbate's atoms vibrate harmonically on a rigid slab, with imaginary modes and those under 50 cm⁻¹ raised to that, which understates the entropy of what is loosely bound.", "°C": [200, 300, 400], "forward": {"rev-vdW-DF2_zero_point_change_to_the_top_eV": -0.02, "rev-vdW-DF2_prefactor_over_the_top_at_300_°C_per_s": "2.1e+12", "log10_rate_constant_per_s": {"rev-vdW-DF2": [7.4, 8.3, 8.9], "r²SCAN+rVV10": [8.0, 8.8, 9.3], "optB88-vdW": [7.9, 8.7, 9.2], "RPBE": [7.2, 8.1, 8.8], "range": [0.8, 0.7, 0.5], "range_without_RPBE": [0.6, 0.5, 0.4]}}, "backward": {"rev-vdW-DF2_zero_point_change_to_the_top_eV": 0.01, "rev-vdW-DF2_prefactor_over_the_top_at_300_°C_per_s": "1.1e+12", "log10_rate_constant_per_s": {"rev-vdW-DF2": [8.4, 9.1, 9.5], "r²SCAN+rVV10": [7.6, 8.4, 8.9], "optB88-vdW": [8.3, 9.0, 9.4], "RPBE": [6.0, 7.1, 7.8], "range": [2.4, 2.0, 1.7], "range_without_RPBE": [0.8, 0.7, 0.6]}}}, "in_rev-vdW-DF2": {"apart": {"Hf(NH2)CpCl*": "Hf to 4 Hf and 1 N; Cl to 1 Hf; N to 1 Hf", "Hf(NH2)(Cp)*": "Hf to 4 Hf and 1 N; C to 1 Hf; N to 1 Hf", "Cl*": "Cl to 1 Hf"}, "along_the_path": {"before": {"eV_against_the_top_on_the_structures_mesh": -0.42, "parting_Hf1–Cl12_Å": 2.54, "bonded": "Hf to 4 Hf and 1 N; Cl to 1 Hf; N to 1 Hf"}, "top": {"eV_against_the_top_on_the_structures_mesh": 0.0, "parting_Hf1–Cl12_Å": 3.34, "bonded": "Hf to 4 Hf and 1 N; C to 1 Hf; Cl to 1 Hf; N to 1 Hf"}, "after": {"eV_against_the_top_on_the_structures_mesh": -0.36, "parting_Hf1–Cl12_Å": 4.89, "bonded": "Hf to 4 Hf and 1 N; C to 1 Hf; Cl to 1 Hf; N to 1 Hf"}}, "at_the_top": {"bonds_to_the_slab_Å": {"Hf1–N(s)": [2.12], "Hf1–Hf(s)": [3.08, 3.12, 3.17, 3.22], "C2–Hf(s)": [2.77], "Cl12–Hf(s)": [2.63], "N13–Hf(s)": [2.28]}, "own_bonds_Å": {"Hf1–C2": 2.47, "Hf1–C4": 2.51, "C2–C4": 1.44, "Hf1–C6": 2.54, "C4–C6": 1.42, "Hf1–C8": 2.52, "C6–C8": 1.42, "Hf1–C10": 2.47, "C2–C10": 1.44, "C8–C10": 1.42, "Hf1–N13": 2.19}, "bader_charge_e": -0.66, "bader_charges_e": {"Hf1": 1.43, "C2": -0.3, "C4": -0.15, "C6": -0.15, "C8": -0.14, "C10": -0.16, "Cl12": -0.76, "N13": -1.34}, "work_function_eV": {"clean": 2.87, "with_it": 3.21}, "d_band_centre_of_the_bonded_atoms_when_clean_eV": 1.44, "largest_move_of_a_slab_atom_Å": 0.18, "wavenumbers_cm-1": "61i 53 76 80 91 100 104 141 157 205 244 256 294 345 461 468 586 590 630 672 746 759 775 812 823 863 868 972 985 1034 1048 1096 1228 1329 1347 1402 1407 1455 2966 3122 3133 3145 3150 3335 3423", "structure_Å": "Hf1 0.00 0.00 2.10; C2 2.12 -1.12 2.70; H3 2.94 -1.52 2.09; C4 1.09 -1.91 3.31; H5 0.85 -2.95 3.07; C6 0.49 -1.13 4.32; H7 -0.35 -1.44 4.95; C8 1.12 0.14 4.35; H9 0.86 0.98 5.00; C10 2.13 0.16 3.35; H11 2.80 0.99 3.13; Cl12 0.67 3.26 2.41; N13 -1.91 1.06 2.26; H14 -2.67 0.54 2.72; H15 -1.83 1.97 2.73; Hf(s) 2.07 -0.91 -0.06; Hf(s) -1.05 -1.99 -0.01; Hf(s) 1.05 2.22 0.02; Hf(s) -2.06 1.15 -0.01; N(s) -0.01 0.14 -0.01"}}, "run_times": ["a search for a fragment's poses with the learned potential PET-MAD (95 atoms): 934 s on 16 vCPUs (Intel Xeon).", "a search for a step's saddles with the learned potential PET-MAD (95 atoms): 1,098 s on 16 vCPUs (Intel Xeon).", "rev-vdW-DF2 search for a saddle and its ends in our DFT code, with the learned potential PET-MAD choosing the steps (95 atoms): 757 s on 16 vCPUs (AMD EPYC).", "rev-vdW-DF2 relaxation of a slab in our DFT code (80 atoms): 41 s on 16 vCPUs (AMD EPYC).", "rev-vdW-DF2 single point on a slab in our DFT code, with a search for lower electronic states, 3 runs (80 to 95 atoms): 50 to 641 s each on 16 vCPUs (AMD EPYC, Intel Xeon).", "r²SCAN+rVV10 single point on a slab in our DFT code, with a search for lower electronic states, 2 runs (80 to 95 atoms): 185 to 429 s each on 16 vCPUs (AMD EPYC, Intel Xeon).", "optB88-vdW single point on a slab in our DFT code, with a search for lower electronic states, 2 runs (80 to 95 atoms): 68 to 145 s each on 16 vCPUs (AMD EPYC, Intel Xeon).", "RPBE single point on a slab in our DFT code, with a search for lower electronic states, 2 runs (80 to 95 atoms): 60 to 91 s each on 16 vCPUs (AMD EPYC, Intel Xeon).", "searches for saddles and their ends with a learned potential, and not DFT (95 atoms): 31 s on one shared H100.", "rev-vdW-DF2 force constants of an adsorbate by finite differences in our DFT code, 3 runs (95 atoms): 545 to 1,971 s each on 16 vCPUs (AMD EPYC, Intel Xeon)."]}